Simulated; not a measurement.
{"formula": "NiC6N2H4Br2", "space_group": "Pmc2_1", "property": "electric field gradients and quadrupole couplings", "method": {"name": "r²SCAN+rVV10", "program": "our DFT code", "known_error": "In our tests on 74 crystals, none a known magnet or with a U, 83 quadrupole couplings lay typically 10% from the measured ones, but small ones can be far off, and in four salts with nearly degenerate d orbitals Fe's Mössbauer splittings were mostly 1.6 to 3 times too large."}, "notes": ["The gradients are for atoms at rest. Vzz is the tensor's principal value of largest size. A coupling is the size of eQVzz/h, for the isotope's tabulated quadrupole moment Q (Stone, IAEA, INDC(NDS)-0833, 2021). A site's number counts its element's sites in the structure's order.", "The gradient at Ni is less sure than the known error says. In our repeats of gradients over 0.3 × 10²¹ V/m² that passed our other checks, our DFT code's and VASP's sizes differed by over a quarter at 17 of 48 sites of Ni and 12 of 44 of Ir, against 4% of all others.", "The gradients are those of the magnetic state, whose order, uneven filling of the orbitals or slight distortion can give a site a gradient or an asymmetry that the structure's symmetry forbids. Where it makes a site's atoms differ, the largest is given. An NQR line leaves out the hyperfine field of that order, which would split it.", "Our tests had no ²H, and no ¹⁴N in a molecule. Where water or a CH₃, NH₃ or NH₄ group turns, a measured coupling is an average, and can be far smaller.", "The remaining notes are on the crystal's structure and ground state.", "Without a U, the gap in r²SCAN+rVV10 of a compound with moments on an open d shell can be several times too narrow.", "r²SCAN+rVV10 can choose the wrong magnetic order, or give one to a crystal that really has none."], "caution": "Some of these results are doubtful; see the notes after them.", "structure": {"cell": {"a": 3.682, "b": 7.131, "c": 15.83}, "sites": [["Ni", "2a", 0, 0.101, 0], ["C", "2a", 0, 0.1426, 0.3364], ["C", "2a", 0, 0.1591, 0.1841], ["C", "2a", 0, 0.2517, 0.2617], ["C", "2a", 0, 0.4394, 0.1123], ["C", "2a", 0, 0.448, 0.2637], ["C", "2a", 0, 0.459, 0.6872], ["N", "2a", 0, 0.0492, 0.3958], ["N", "2a", 0, 0.2512, 0.1108], ["H", "2a", 0, 0.0078, 0.1807], ["H", "2a", 0, 0.3077, 0.684], ["H", "2a", 0, 0.4772, 0.8233], ["H", "2a", 0, 0.4906, 0.5517], ["Br", "2b", 0.5, 0.1172, 0.5569], ["Br", "2b", 0.5, 0.311, 0.9386]], "relaxed_in": "r²SCAN+rVV10", "starting_structure": "a measured one from the Crystallography Open Database"}, "values": {"sites": {"Ni": {"Vzz_1e21_V_per_m2": -5.88, "asymmetry": 0.04, "isotope": "61Ni", "quadrupole_coupling_size_MHz": 23.0, "highest_NQR_line_MHz": 11.5}, "C1": {"Vzz_1e21_V_per_m2": -3.25, "asymmetry": 0.04}, "C2": {"Vzz_1e21_V_per_m2": 3.19, "asymmetry": 0.72}, "C3": {"Vzz_1e21_V_per_m2": -1.95, "asymmetry": 0.02}, "C4": {"Vzz_1e21_V_per_m2": 3.78, "asymmetry": 0.82}, "C5": {"Vzz_1e21_V_per_m2": 4.13, "asymmetry": 0.3}, "C6": {"Vzz_1e21_V_per_m2": 3.07, "asymmetry": 0.06}, "N1": {"Vzz_1e21_V_per_m2": -5.73, "asymmetry": 0.23, "isotope": "14N", "quadrupole_coupling_size_MHz": 2.83, "highest_NQR_line_MHz": 2.28}, "N2": {"Vzz_1e21_V_per_m2": -6.44, "asymmetry": 0.19, "isotope": "14N", "quadrupole_coupling_size_MHz": 3.18, "highest_NQR_line_MHz": 2.54}, "H1": {"Vzz_1e21_V_per_m2": 2.84, "asymmetry": 0.09, "isotope": "2H", "quadrupole_coupling_size_MHz": 0.196, "highest_NQR_line_MHz": 0.152}, "H2": {"Vzz_1e21_V_per_m2": 2.93, "asymmetry": 0.06, "isotope": "2H", "quadrupole_coupling_size_MHz": 0.203, "highest_NQR_line_MHz": 0.155}, "H3": {"Vzz_1e21_V_per_m2": 2.74, "asymmetry": 0.06, "isotope": "2H", "quadrupole_coupling_size_MHz": 0.189, "highest_NQR_line_MHz": 0.145}, "H4": {"Vzz_1e21_V_per_m2": 2.76, "asymmetry": 0.07, "isotope": "2H", "quadrupole_coupling_size_MHz": 0.191, "highest_NQR_line_MHz": 0.146}, "Br1": {"Vzz_1e21_V_per_m2": -19.3, "asymmetry": 0.15, "Vzz_axis": "at 90° to its shortest bond (to Ni)", "isotope": "79Br", "quadrupole_coupling_size_MHz": 144, "highest_NQR_line_MHz": 72.4}, "Br2": {"Vzz_1e21_V_per_m2": -20.0, "asymmetry": 0.15, "Vzz_axis": "at 89° to its shortest bond (to Ni)", "isotope": "79Br", "quadrupole_coupling_size_MHz": 149, "highest_NQR_line_MHz": 74.8}}}, "ground_state": {"method": "r²SCAN+rVV10", "program": "our DFT code", "energy_above_hull_meV_per_atom": 246, "magnetic_order": "ferromagnetic", "kind_of_order_is_decided_in_this_method": false}, "notes_on_the_results": {"notes": ["By Löwdin's projections, Br1's p orbital along the axis of Vzz holds 1.96 electrons, and the two across it 1.81 each on average; Br2's p orbital along the axis of Vzz holds 1.96 electrons, and the two across it 1.81 each on average. These counts move charge from anions to cations, so they compare only between sites with like neighbours, and to about 0.03 electron. In our tests an imbalance of under 0.2 electron followed the gradient poorly.", "Where the asymmetry is near 1, Vzz's sign and axis say little.", "The remaining notes are on the crystal's structure and ground state.", "The magnetic order is undecided, since the lowest states are too close to rank with confidence."]}, "run_times": {"this_property": ["Our DFT code, r²SCAN+rVV10 single point with electric field gradients (30 atoms, 128 k-points, spin-polarised): 62 s on 16 vCPUs (AMD EPYC).", "Our DFT code, r²SCAN+rVV10 single point (30 atoms, 128 k-points, spin-polarised): 81 s on 16 vCPUs (AMD EPYC).", "Together these used 38 vCPU-minutes."]}}